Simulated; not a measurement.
{"formula": "LaCuGa2Al", "space_group": "I-4m2", "property": "electric field gradients and quadrupole couplings", "method": {"name": "r²SCAN", "program": "dft", "known_error": "In our tests on 74 crystals, 83 quadrupole couplings of various elements lay typically 10% from the measured ones, and within 25% four times in five, though small ones can be far off."}, "notes": ["The gradients are for atoms at rest. Vzz is the tensor's principal value of largest size. A coupling is the size of eQVzz/h, for the isotope's tabulated quadrupole moment Q (Stone, IAEA, INDC(NDS)-0833, 2021)."], "caution": "Some of these results are doubtful; see the notes after them.", "structure": {"cell": {"a": 4.213, "c": 10.788}, "sites": [["La", "2a", 0, 0, 0], ["Cu", "2c", 0, 0.5, 0.25], ["Ga", "4e", 0, 0, 0.3822], ["Al", "2d", 0, 0.5, 0.75]], "relaxed_in": "r²SCAN", "starting_structure": "a calculated one from the Alexandria database"}, "values": {"sites": {"La": {"Vzz_1e21_V_per_m2": 4.75, "asymmetry": 0.0, "isotope": "139La", "quadrupole_coupling_size_MHz": 23.7, "highest_NQR_line_MHz": 5.07}, "Cu": {"Vzz_1e21_V_per_m2": -2.26, "asymmetry": 0.0, "Vzz_axis": "along c", "isotope": "63Cu", "quadrupole_coupling_size_MHz": 12.0, "highest_NQR_line_MHz": 6.0}, "Ga": {"Vzz_1e21_V_per_m2": 2.0, "asymmetry": 0.25, "isotope": "69Ga", "quadrupole_coupling_size_MHz": 8.28, "highest_NQR_line_MHz": 4.18}, "Al": {"Vzz_1e21_V_per_m2": -1.59, "asymmetry": 0.0, "isotope": "27Al", "quadrupole_coupling_size_MHz": 5.63, "highest_NQR_line_MHz": 1.69}}}, "ground_state": {"method": "r²SCAN", "program": "dft", "energy_above_hull_meV_per_atom": 20, "magnetic_order": "none"}, "notes_on_the_results": {"notes": ["By Löwdin's projections, Cu's d orbitals hold 9.69 electrons, and dxy + dx²−y² − (dxz + dyz)/2 − dz² is +0.01, with z along the axis of Vzz. These counts move charge from anions to cations, so they compare only between sites with like neighbours, and to about 0.03 electron. A positive imbalance makes Vzz more positive, but uneven p orbitals, which aren't counted, often outweigh it.", "At La, Ga and Al, a coarser mesh of k-points may change the gradient by up to a quarter, or by 0.04 × 10²¹ V/m² where it is small."]}, "run_times": {"this_property": ["r²SCAN single point with electric field gradients, 2 runs (5 atoms): 24 s (1,944 k-points) and 48 s (4,000 k-points) on 4 vCPUs (AMD EPYC).", "r²SCAN single point (5 atoms, 864 k-points): 14 s on 4 vCPUs (AMD EPYC).", "Together these used 5.7 vCPU-minutes."]}}